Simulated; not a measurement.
{"formula": "Ag2O3", "space_group": "Fdd2", "property": "point defect", "of": {"defect": "interstitial H"}, "method": {"name": "HSE06 supercell at one k-point, with the atoms held where r²SCAN left them after a search in PBEsol, and corrected for its size", "program": "VASP 6.6.1, with our DFT code for the band gap and the permittivities, and pydefect 0.10.1 for the correction", "known_error": "Hydrogen's levels were 0.09 eV from measured ones on average in eight semiconductors."}, "notes": ["Charges from +1 to −1 were calculated, in a supercell of 80 atoms whose images lie 10.5 Å apart. There, at one mean-value k-point, away from Γ, VASP relaxed twelve defect structures with PBEsol, and then, with r²SCAN, the best at each charge that the defect held. A relaxation stops, often at its first step in the second functional, once it is predicted to gain under 4 meV more in the first or 8 meV in the second, and that gain is counted. One that runs out of steps may have up to 50 meV left. The size correction (after Kumagai and Oba) uses a static permittivity of 9.2 to 15.6 by axis.", "Only its likeliest places were calculated, so a lower one may have been missed. Only the nearest neighbours are listed, so longer bonds may be left out.", "The remaining notes are on the crystal's structure and ground state.", "In our tests on oxides and fluorides of Cu or Ag that is beyond divalent, the gap in r²SCAN was typically 45 to 65% narrower than HSE06's, which may itself be too wide."], "caution": "Some of these results are doubtful; see the notes after them.", "values": {"host_band_gap_eV": 1.75, "stable_charges": [1, 0], "transition_levels": [{"charges": "+1/0", "above_valence_band_eV": null, "below_conduction_band_eV": null}]}, "structure": {"cell": {"a": 10.495, "b": 12.902, "c": 3.695}, "sites": [["Ag", "16b", 0.1175, 0.2035, 0], ["O", "8a", 0, 0, 0.0864], ["O", "16b", 0.0173, 0.3323, 0.1199]], "relaxed_in": "r²SCAN", "starting_structure": "a measured one from the Crystallography Open Database"}, "ground_state": {"method": "r²SCAN", "program": "our DFT code", "energy_above_hull_meV_per_atom": 86, "magnetic_order": "none"}, "notes_on_the_results": {"notes": ["VASP then ran HSE06 on two of the defect's structures and on the perfect cell, with the atoms held. Those are the states that were stable in r²SCAN or might become so, and the hybrid hasn't tested any other charge. The valence-band top is the perfect cell's highest level, moved by r²SCAN's step from its k-point to the true top, and the gap of 1.8 eV is HSE06's by our DFT code.", "A carrier is widely spread in the hybrid. In so small a cell its exchange with itself and the size correction then make its level too deep, so that isn't settled.", "As the Fermi level rises through the gap, the defect's charge goes from +1 to 0. (+1/0) isn't settled, and came out 1.47 eV above the valence-band top and 0.28 eV below the conduction-band bottom. No negative state was found to be stable in the gap.", "Counting from the valence-band top, the study from r²SCAN's energies, in the same gap, has (+1/0) shallow, about 0.075 eV from the conduction-band bottom by a hydrogen-like model.", "At a charge of +1, it has 1 O at 1.00 Å. At a charge of 0, with one unpaired electron and 31% of the atoms' spin on two Ag, it has 1 O at 1.00 Å.", "At a charge of 0 a carrier has a wide orbital, which in so small a cell gains up to 0.13 eV too much by exchange with itself, so it may be bound that much less."]}, "run_times": {"this_property": ["Our DFT code, r²SCAN single point (10 atoms, 81 k-points): 11 s on 4 vCPUs (AMD EPYC).", "Our DFT code, HSE06 single point with band energies (10 atoms, 192 k-points, bands at 5 k-points): 1.9 min on 16 vCPUs (AMD EPYC).", "Our DFT code, r²SCAN single point with band energies (10 atoms, 192 k-points, bands at 4 k-points): 13 s on 4 vCPUs (AMD EPYC).", "Our DFT code, r²SCAN DFPT Γ-point phonons, permittivity and Born charges with their ground state (10 atoms, 192 k-points, further k-points of its own for the field's response): 2.8 min on 4 vCPUs (Intel Xeon Platinum 8488C).", "pydefect, finite-size charge corrections, 13 runs: 2 to 3 s each on 4 vCPUs, summing to 27 s.", "Its runs, timed or not, include those on the perfect crystal, and the semilocal search for the defect's structures."]}}